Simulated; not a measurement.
{"formula": "Cs2Lu2Sb2S", "space_group": "I4/mmm", "property": "electric field gradients and quadrupole couplings", "method": {"name": "r²SCAN+rVV10", "program": "dft", "known_error": "In our tests on 74 crystals, 83 quadrupole couplings of various elements lay typically 10% from the measured ones, and within 25% four times in five, though small ones can be far off."}, "notes": ["The gradients are for atoms at rest. Vzz is the tensor's principal value of largest size. A coupling is the size of eQVzz/h, for the isotope's tabulated quadrupole moment Q (Stone, IAEA, INDC(NDS)-0833, 2021).", "Spin–orbit coupling is left out, which can move the gradients at and beside Lu and Sb. In our tests it moved some heavy elements' by next to nothing, and Bi's in Bi₂Se₃ by over half."], "caution": "Some of these results are doubtful; see the notes after them.", "values": {"sites": {"Cs": {"Vzz_1e21_V_per_m2": -3.67, "asymmetry": 0.0, "isotope": "133Cs", "quadrupole_coupling_size_MHz": 0.304, "highest_NQR_line_MHz": 0.065}, "Lu": {"Vzz_1e21_V_per_m2": 16.7, "asymmetry": 0.97, "isotope": "175Lu", "quadrupole_coupling_size_MHz": 1406, "highest_NQR_line_MHz": 271}, "Sb": {"Vzz_1e21_V_per_m2": -7.47, "asymmetry": 0.0, "Vzz_axis": "along c", "isotope": "121Sb", "quadrupole_coupling_size_MHz": 98.0, "highest_NQR_line_MHz": 29.4}, "S": {"Vzz_1e21_V_per_m2": -0.32, "asymmetry": 0.0, "isotope": "33S", "quadrupole_coupling_size_MHz": 0.534, "highest_NQR_line_MHz": 0.267}}}, "structure": {"cell": {"a": 5.107, "c": 19.19}, "sites": [["Cs", "4e", 0, 0, 0.1835], ["Lu", "4c", 0, 0.5, 0], ["Sb", "4e", 0, 0, 0.3984], ["S", "2a", 0, 0, 0]], "relaxed_in": "r²SCAN+rVV10", "starting_structure": "a guess, made by putting other elements into another crystal's structure, and relaxing or resizing it with learned potentials"}, "ground_state": {"method": "r²SCAN+rVV10", "program": "dft", "energy_above_hull_meV_per_atom": 9, "magnetic_order": "none"}, "notes_on_the_results": {"notes": ["By Löwdin's projections, Sb's p orbital along the axis of Vzz holds 1.35 electrons, and the two across it 1.29 each on average. These counts move charge from anions to cations, so they compare only between sites with like neighbours, and to about 0.03 electron. In our tests an imbalance of under 0.2 electron followed the gradient poorly.", "At Cs, Lu and S, a coarser mesh of k-points may change the gradient by up to a quarter, or by 0.04 × 10²¹ V/m² where it is small.", "Where the asymmetry is near 1, Vzz's sign and axis say little."]}, "run_times": {"this_property": ["r²SCAN+rVV10 single point with electric field gradients, 2 runs (7 atoms): 8 s (800 k-points) and 13 s (1,728 k-points) on 16 vCPUs (AMD EPYC).", "r²SCAN+rVV10 single point (7 atoms, 392 k-points): 42 s on 4 vCPUs (Intel Xeon).", "Together these used 8.4 vCPU-minutes."]}}